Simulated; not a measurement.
{"formula": "Ti6MnCu", "space_group": "I4/mmm", "property": "relaxed structure and formation energy", "method": {"name": "r²SCAN", "program": "dft", "known_error": "On magnetic metals in our tests, it missed measured formation enthalpies by 0.08 eV per atom and volumes by 2% on average. Its competing phases and elements may have used any of our builds. Put on one zero, their energies agreed within 0.13 meV per atom in nine of ten, but about one magnetic run in fifty ended in another state."}, "notes": ["A learned potential took the relaxation's first steps, and DFT finished it. No distortion of lower symmetry was looked for, except any that an order of spins or orbitals brings, so the crystal may be unstable against one.", "The hull is built from a list of measured and predicted phases of these elements, in the same method. Most of those were relaxed by a learned potential and then loosely by DFT, which in a few left the potential's cell as it was.", "In our tests the cohesive energies of 22 transition metals missed by 0.4 eV per atom on average, and a compound carries its elements' errors in proportion.", "The states at the Fermi level are averaged over about 0.1 eV.", "A label such as Ti1 counts that element's sites, in the structure's order.", "The formation energy is relative to ω-Ti (lower in r²SCAN than its usual form), antiferromagnetic δ-Mn (lower in r²SCAN than its usual form) and fcc Cu.", "Our list of phases has no other structure of this formula, so none was compared."], "caution": "Some of these results are doubtful; see the notes after them.", "structure": {"cell": {"a": 4.223, "c": 13.848}, "sites": [["Ti", "4e", 0, 0, 0.2463], ["Ti", "8g", 0, 0.5, 0.1098], ["Mn", "2a", 0, 0, 0], ["Cu", "2b", 0, 0, 0.5]], "relaxed_in": "r²SCAN", "before_relaxation": {"source": "a calculated one from the Alexandria database", "space_group": "I4/mmm", "cell": {"a": 4.234, "c": 13.807}, "sites": [["Ti", "4e", 0, 0, 0.2475], ["Ti", "8g", 0, 0.5, 0.111], ["Mn", "2a", 0, 0, 0], ["Cu", "2b", 0, 0, 0.5]]}}, "values": {"formation_energy_eV_per_atom": -0.013, "energy_above_hull_meV_per_atom": 62, "cohesive_energy_eV_per_atom": 4.42, "band_gap_eV": 0.0, "states_at_fermi_level_per_eV_per_atom": 0.83, "unenhanced_sommerfeld_coefficient_mJ_per_K2_per_mol_of_atoms": 1.96, "density_g_per_cm3": 5.46, "volume_Å3_per_atom": 15.43, "magnetic_order": "antiferromagnetic", "kind_of_order_is_decided_in_this_method": true, "net_moment_μB_per_formula_unit": 0.0, "dimensions_of_bonding": 3, "is_polar": false, "nearest_neighbours_Å": {"Ti–Cu": 2.6, "Ti–Mn": 2.6, "Ti–Ti": 2.83}, "neighbours": {"Ti1": "12 Ti (4 at 2.83, 4 at 2.90 and 4 at 2.99 Å)", "Ti2": "2 Mn at 2.60 Å, 2 Cu at 2.60 Å and 9 Ti at 2.83 to 3.04 Å", "Mn": "8 Ti at 2.60 Å and 4 Cu at 2.99 Å", "Cu": "8 Ti at 2.60 Å and 4 Mn at 2.99 Å [distorted cuboctahedron]"}, "lowest_mixture_of_other_formulas": [{"formula": "Ti2Cu", "space_group": "I4/mmm", "share_of_atoms": 0.375, "formation_energy_eV_per_atom": -0.117, "structure_is_from": "the Materials Project"}, {"formula": "Ti", "share_of_atoms": 0.375}, {"formula": "TiMn", "space_group": "Pm-3m", "share_of_atoms": 0.25, "formation_energy_eV_per_atom": -0.124, "structure_is_by_analogy": true}], "energy_above_that_mixture_meV_per_atom": 62}, "notes_on_the_results": {"notes": ["DFT often gives a metal weak moments that the real one lacks, so this one's may not be real."]}, "run_times": {"relaxation_and_ground_state": ["The learned potential PET-OMat, first guess at the structure, which DFT may not use (8 atoms): 7 s on 4 vCPUs (Intel Xeon).", "r²SCAN single point, 22 runs: from 8 s (8 atoms, 400 k-points, light settings) to 56 s (8 atoms, 800 k-points, spin-polarised) on 4 vCPUs (AMD EPYC), summing to 8.8 min.", "r²SCAN single point, 3 runs (16 atoms, spin-polarised): from 18 s (200 k-points, light settings) to 44 s (288 k-points, light settings) on 16 vCPUs (AMD EPYC), summing to 85 s.", "r²SCAN relaxation, 6 runs (spin-polarised): from 12 s (8 atoms, 400 k-points, 4 steps) to 39 s (16 atoms, 392 k-points, 5 steps) on 16 vCPUs (AMD EPYC), summing to 2.2 min.", "r²SCAN single point (8 atoms, 400 k-points, spin-polarised, light settings): 85 s on 4 vCPUs (AMD EPYC).", "r²SCAN single point with band energies (16 atoms, 392 k-points, bands at 111 k-points, spin-polarised): 42 s on 16 vCPUs (AMD EPYC).", "Together these used 1.8 vCPU-hours."]}}